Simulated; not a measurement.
{"formula": "Zr3Ni4Si2", "space_group": "P-62m", "property": "optical response and colour of a metal", "method": {"name": "r²SCAN", "program": "dft", "known_error": "In our tests on 21 metals, its reflectance near 633 nm missed the measured one by 4 percentage points in the median, but by 19 to 28 in copper, TiN and AuAl₂, and in an earlier test by 38 in VN."}, "notes": ["The spectrum is that of independent particles, without local fields or spin–orbit coupling. The free electrons' damping isn't calculated, but taken as 0.1 eV. The transitions between bands are smeared by 0.1 eV, and their lifetimes, which would smooth peaks and dips, are left out.", "A reflectance is a flat surface's at normal incidence, and the colour is that of its mirror reflection in daylight. They and ε are means over polarisations. The film is free-standing and has that mean ε, and the sunlight is AM1.5G. The sphere is far smaller than the wavelength, and a value for a range is a mean over photon energy. The dip is the lowest clear local minimum from 390 to 750 nm, and its place is only rough.", "The lowest plasmon is taken as the first energy at which ε₁ rises through zero with an ε₂ under 2, or under 5 if that zero is sharp. The strongest peak of energy loss can lie far higher. Over 8 eV ε₁ often grazes zero, so the plasmon can be many eV wide, and another zero could have counted. Its energy hasn't been tested against measurement."], "values": {"unscreened_plasma_energy_of_free_electrons_eV": 3.12, "least_unscreened_plasma_energy_over_polarisations_eV": 2.19, "polarisation_of_plasmon_and_onset": "along c", "lowest_plasmon_eV": 16.44, "interband_onset_eV": null, "reflectance_percent": {"450 nm": 46, "550 nm": 61, "633 nm": 57, "650 nm": 56}, "permittivity_at_633_nm": {"ε1": 5.2, "ε2": 31}, "dip_in_reflectance": {"wavelength_nm": 460, "reflectance_percent": 45}, "interband_ε2": {"0.5 eV": 34, "0.75 eV": 27, "1 eV": 26, "1.25 eV": 25, "1.5 eV": 28, "2 eV": 31, "3 eV": 17, "5 eV": 8.5}, "colour_CIELAB": {"L*": 81, "a*": -4, "b*": 12, "C*": 13}, "sunlight_absorbed_by_an_opaque_piece_percent": 44, "daylight_through_a_10_nm_film_percent": 18, "width_of_hyperbolic_range_eV": 0.0, "absorption_of_a_small_sphere_in_water_um2_per_um3": {"400 to 700 nm": 13, "700 to 1350 nm": 4.3}, "mean_interband_ε2_from_800_to_2500_nm": 27}, "structure": {"cell": {"a": 6.321, "c": 3.83}, "sites": [["Zr", "3f", 0.3928, 0, 0], ["Ni", "1a", 0, 0, 0], ["Ni", "3g", 0.7558, 0, 0.5], ["Si", "2d", "1/3", "2/3", 0.5]], "relaxed_in": "r²SCAN", "starting_structure": "a calculated one from the Alexandria database"}, "ground_state": {"method": "r²SCAN", "program": "dft", "energy_above_hull_meV_per_atom": 72, "magnetic_order": "none"}, "notes_on_the_results": {"notes": ["The free electrons' plasma energy is 3.12 eV (2.2 across c and 4.4 along c). The plasmon is given for light polarised along c, where the crystal conducts best. That polarisation's ε₁ first rises through zero at 1.23 eV, but with an ε₂ of 19 that is too damped to count as a plasmon. The lowest zero that is sharp, or has little loss, is the plasmon at 16.44 eV.", "For light polarised along c, the ε₂ of the transitions between bands is already over 1 at 0.3 eV, the lowest energy that is looked at, so no onset is given. A clear window, in which it stays under 1 just above the plasmon, is looked for only where the plasmon lies under 5 eV.", "At 633 nm, by axis, ε is 5.7 + 37i across c and 4.4 + 19i along c. Depending on the polarisation, it reflects 61% across c and 49% along c, a contrast of 12 points.", "The absorption of a small sphere of it in water has no strong, clear peak between 0.5 and 5 eV, but rises to 59 μm² per μm³ by 5 eV. The sphere's plasmon needs ε₁ near −3.5 and a small ε₂.", "From 5.23 eV to 6.07 eV, ε₁ is negative for one polarisation and positive for another, and that is the widest of several such stretches. But to count as hyperbolic it has to be larger in size than ε₂ in both, and no such range is 0.05 eV wide. Within that stretch it comes nearest at 5.79 eV, where ε is −1.6 + 7.7i across c and 1.9 + 9.0i along c."]}, "run_times": {"this_property": ["r²SCAN single point with independent-particle optics (9 atoms, 539 k-points, 136 bands, k·p interpolation between the k-points): 80 s on 4 vCPUs (AMD EPYC)."]}}